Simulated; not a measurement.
{"formula": "NbWFe4", "space_group": "F-43m", "property": "Bader charges", "method": {"name": "r²SCAN, with Bader's analysis of the density", "program": "our DFT code", "known_error": "In our tests on over 100 crystals, our DFT code's and VASP's mean charges of an element differed by 0.01 e in the median, and by about 0.3 e at most, in perchlorates, where our DFT code's match a calculation with all the electrons."}, "notes": ["A Bader charge is not an oxidation state: in a salt it's usually smaller, and in an alloy it also counts how the atoms share the space.", "Our own script averages the atoms' charges, and gives any maximum of the density on a bond between two like atoms of a non-metal or metalloid to those atoms.", "Electrons between the atoms, as in an electride, count as an atom's unless the density has a maximum there.", "The values leave out spin–orbit coupling.", "The remaining notes are on the crystal's structure and ground state.", "r²SCAN puts the magnetic metals Cr, Fe and Co too low in energy beside many of their compounds, so one that has been made can seem unstable, most of all where that element is among its competing phases.", "r²SCAN can give a metal moments that are too large, or that the real one lacks, and can choose the wrong order."], "structure": {"cell": {"a": 6.824}, "sites": [["Nb", "4a", 0, 0, 0], ["W", "4c", 0.25, 0.25, 0.25], ["Fe", "16e", 0.6247, 0.6247, 0.6247]], "relaxed_in": "r²SCAN", "starting_structure": "a calculated one from the Alexandria database"}, "values": {"mean_charges_e": {"Nb": 1.04, "W": -0.07, "Fe": -0.24}, "mean_basin_volumes_Å3": {"Nb": 13.8, "W": 17.8, "Fe": 11.9}}, "ground_state": {"method": "r²SCAN", "program": "our DFT code", "energy_above_hull_meV_per_atom": 81, "magnetic_order": "ferromagnetic"}, "run_times": {"this_property": ["Our DFT code, r²SCAN single point with Bader charges (6 atoms, 10×10×10 k-mesh, spin-polarised): 43 s on 4 vCPUs (AMD EPYC)."]}}